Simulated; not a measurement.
{"formula": "Sr2Cu(OH)6", "space_group": "P2_1/c", "property": "band gap", "method": {"name": "HSE06, without phonons or spin–orbit coupling", "program": "dft", "known_error": "In our tests on nine magnetic oxides of copper, HSE06's gap was always wider than the measured one, by 1.4 eV on average."}, "notes": ["Excitations within a partly filled d shell can absorb light far below this gap.", "Coordinates of k are in the reciprocal axes of the conventional cell.", "The remaining notes are on the crystal's structure and ground state.", "r²SCAN can choose the wrong magnetic order, or give one to a crystal that really has none."], "caution": "The crystal's structure or ground state is in some doubt; see the notes after the results.", "values": {"band_gap_eV": 4.39, "gap_type": "indirect", "valence_top_at": "Γ", "conduction_bottom_at": "zone-boundary point k = (0, 0.5, 0)", "least_direct_gap_eV": 4.42, "least_direct_gap_at": "zone-boundary point k = (0.5, 0.5, −0.5)", "sizes_of_the_largest_moments_within_atomic_spheres_μB": {"Cu": 0.75}}, "structure": {"cell": {"a": 5.749, "b": 6.198, "c": 9.673, "beta": 124.34}, "sites": [["Sr", "4e", 0.2888, 0.076, 0.7486], ["Cu", "2a", 0, 0, 0], ["O", "4e", 0.1268, 0.0327, 0.2347], ["O", "4e", 0.1985, 0.7245, 0.0463], ["O", "4e", 0.4434, 0.2374, 0.0648], ["H", "4e", 0.2707, 0.5777, 0.7998], ["H", "4e", 0.2864, 0.7258, -0.0156], ["H", "4e", 0.3174, 0.1651, 0.4748]], "relaxed_in": "r²SCAN", "starting_structure": "a measured one from the Crystallography Open Database"}, "ground_state": {"method": "r²SCAN", "program": "dft", "energy_above_hull_meV_per_atom": 0, "band_gap_eV": 1.97, "magnetic_order": "antiferromagnetic", "kind_of_order_is_decided_in_this_method": false}, "notes_on_the_results": {"notes": ["The remaining notes are on the crystal's structure and ground state.", "The magnetic order is undecided, since the lowest states are too close to rank with confidence.", "The gap depends on the order: in r²SCAN and on the same k-points, another state, with a net moment of 1.0 μB per formula unit, has a gap that is 0.14 eV narrower."]}, "run_times": {"this_property": ["HSE06 single point with band energies (30 atoms, 30 k-points, bands at 7 k-points, spin-polarised): 74 s on 16 vCPUs (Intel Xeon)."]}}